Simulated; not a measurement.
{"fragment": "SiF3", "formula": "SiF3", "covered_by": "F*, 20 in the cell, or 14.8 a nm²", "face": "Mo₃Si(110)", "about": "Part of a network of reactions for the thermal atomic layer deposition of Mo3Si on itself. The slab was cut from the crystal at rev-vdW-DF2's lattice (a = 4.891 Å), and is 6.7 Å thick, with its lowest 44% of atoms held and Si outermost. In rev-vdW-DF2 it had the lowest surface energy of 15 endings of 5 low-index faces that aren't polar, each in its smallest cell, at chemical potentials midway between those of the film's equilibria with its two neighbouring solids. In rev-vdW-DF2's tests of this slab with Cl, CO and an adatom, a finer k-mesh than the energies' moved an energy of adsorption by up to 0.008 eV (0.5%), a wider cell (where the site was the same) by 0.005 eV (0.3%), and more held layers by 0.05 eV (3.1%), where the percentages are of those energies' mean size.", "method": "Plane-wave PAW DFT in our DFT code. rev-vdW-DF2 made the structures and vibrations, from starts that learned potentials proposed, and r²SCAN+rVV10, optB88-vdW and RPBE are single points on those structures. optB88-vdW is close kin to rev-vdW-DF2, so their agreement shows little. RPBE has no dispersion, so it binds large fragments too weakly, to the slab and to each other. A star marks what is adsorbed. Energies are electronic, with no zero-point energy unless they say so. PET-MAD ran with D3 dispersion. The slab is Mo48Si24, with its lowest 32 atoms held, in a cell of 1.35 nm² by 22.5 Å, with a dipole correction. Its k-mesh is 2×2 shifted for structures and 3×3 shifted for energies, which are extrapolated from a Gaussian smearing of 0.2 eV. Each energy had a search for lower electronic states. rev-vdW-DF2's also tested for a magnet, and the other methods have spin only where it found one. In a bond or a structure the slab's atoms are marked (s) and the layer's (l), and z is from the slab's highest atom under the layer alone. Atoms count as bonded within 1.22 times the sum of their covalent radii plus 0.1 Å, and hollows of different stacking aren't told apart. Wavenumbers are with the slab held still, so by the reduced mass the stretch of a bond to one of its atoms is too low, by up to about half where that atom is much the lighter. The layer is held still too, so the stretch of a heavy atom's bond to one of its light atoms can be several times too low. The layer's copies are spectators, and whatever the equation names is added to them. Every structure has that same count, which stay whole on the slab but are arranged anew, and its energy is taken against the layer alone, as its own search arranged it, which needn't be the lowest way. What is added can squeeze the spectators into the rest of a small cell, which can cost more than on a wide face at this coverage. Only a metal atom that is added, bare or in a complex, may bond to spectators, and not if one of its ligands is their like. Any other bond to one counts as another species, and so as another step. Whether such a layer would form, or last at a process's temperature, isn't tested here.", "the_layer_alone_in_rev-vdW-DF2": {"copies_by_their_bonds": {"F to 1 Mo and 1 Si": 13, "F to 1 Si": 7}, "it_rebuilds_the_face": "It moves atoms of the slab by up to about 1.2 Å."}, "known_errors": ["Against 9 binding energies of H, O and small molecules on Ru, Rh and Ir, derived from measurements, the mean absolute error was 0.33 eV (29% of the mean size) in rev-vdW-DF2, 0.49 (43%) in r²SCAN+rVV10, 0.33 (29%) in optB88-vdW and 0.29 (25%) in RPBE. In rev-vdW-DF2, all of them were too strong. RPBE's error is mostly that of NH₃ and two alkanes, which it binds too weakly or not at all. In rev-vdW-DF2, 7 differences between them of over 0.2 eV (0.61 on average) were 25% off, and 100% had the right sign. So rev-vdW-DF2 missed our pass mark (0.2 eV and 25%, with differences under 50% off and 85% right in sign). Trends between faces are barely tested. No measured case had a halogen, a precursor or a large ligand, or was on Mo or a compound.", "That check is of clean faces. Among spectators only two values were checked, water's binding among O on Ru and CO's barrier to burning among O on Rh (with 0.44 of a layer, against the measured 0.5), and the mean absolute error was 0.18 eV (20% of the mean size) in rev-vdW-DF2, 0.33 (37%) in r²SCAN+rVV10, 0.18 (21%) in optB88-vdW and 0.27 (30%) in RPBE. These are too few for a pass.", "A lower arrangement may exist. A fragment that is no step's reactant has seldom had such a start.", "Of 161 random states and tops on covered faces, a search twice as long from another seed found one lower by over 0.1 eV for 29 (18%), by 1.12 eV at most, and only a higher one for 25. It found one for 1 of the 2 that had none.", "In 14 random cases with no spin in the narrower cells, VASP's r²SCAN+rVV10 gave the saddles' heights over their two ends within 0.008 eV of this program's on average (1.0% of their mean size), and 0.04 eV at worst."], "search": "The learned potential PET-MAD relaxed 120 starts, and then 64 changes to the lowest. Some were set aside, as a spectator rose out of contact with the slab (20 starts); one of the slab's atoms left its site (13 starts); it bonded to a spectator (8 starts); it broke up (2 starts). Another learned potential relaxed the lowest again. DFT relaxed 5 of the proposed structures.", "reaction": "3 HF(g) + SiH4(g) → SiF3* + 3.5 H2(g)", "its_energy_eV": {"covered": {"rev-vdW-DF2": -3.65, "r²SCAN+rVV10": -4.17, "optB88-vdW": -3.91, "RPBE": -2.38, "range": "1.79 eV, 51% of their mean size (0.52 eV without RPBE)", "signs": "agree"}, "clean": {"rev-vdW-DF2": -4.6, "r²SCAN+rVV10": -4.83, "optB88-vdW": -4.8, "RPBE": -3.78}}, "rise_from_the_clean_face_eV": {"rev-vdW-DF2": 0.95, "r²SCAN+rVV10": 0.66, "optB88-vdW": 0.89, "RPBE": 1.4, "range": "0.74 eV, 76% of their mean size (0.29 eV without RPBE)", "signs": "agree"}, "in_rev-vdW-DF2": {"bonded": "Si to 1 Si", "bonded_on_the_clean_face": "Si to 1 Mo", "bonds_to_the_slab_Å": {"Si2–Si(s)": [2.39]}, "own_bonds_Å": {"F1–Si2": 1.59, "Si2–F3": 1.58, "Si2–F4": 1.59}, "bader_charge_e": -0.0, "bader_charges_e": {"F1": -0.83, "Si2": 2.49, "F3": -0.83, "F4": -0.83}, "work_function_eV": {"the_layer_alone": 6.29, "with_it": 6.28}, "wavenumbers_cm-1": "57 74 108 147 151 157 301 307 422 792 917 933", "to_the_nearest_spectators_Å": ["F4–F(l) 2.72", "F4–F(l) 2.85", "F1–F(l) 2.87"], "structure_Å": "F1 0.00 0.00 2.21; Si2 0.58 -1.40 1.72; F3 -0.20 -2.55 2.48; F4 2.09 -1.46 2.21; Si(s) 0.51 -1.48 -0.67; F(l) 3.39 -0.26 0.15; F(l) 3.68 -3.04 0.45; F(l) -1.96 1.11 0.43"}, "doubts": ["Some of these results are doubtful; see the notes after them."], "notes_on_the_results": {"doubts": ["SiF3*, with the layer, moves an atom of the slab by about 1.18 Å, so it doesn't simply lie on the face as that was cut."]}, "run_times": ["a search for a fragment's layers with the learned potential PET-MAD (104 atoms): 5,550 s on 16 vCPUs (AMD EPYC).", "anneals by molecular dynamics, and relaxations with a learned potential, and not DFT (92 atoms): 136 s on one shared H100.", "relaxations with a learned potential, and not DFT, 2 runs (92 to 96 atoms): 2 s each on one shared H100.", "rev-vdW-DF2 relaxation of a slab in our DFT code, 10 runs (92 to 96 atoms): 73 to 291 s each on 16 vCPUs (AMD EPYC, Intel Xeon).", "rev-vdW-DF2 single point on a slab in our DFT code, with a search for lower electronic states, 3 runs (92 to 96 atoms): 34 to 366 s each on 16 vCPUs (AMD EPYC, Intel Xeon).", "a search for a fragment's poses with the learned potential PET-MAD (76 atoms): 341 s on 16 vCPUs (AMD EPYC).", "a search for a fragment's poses among spectators with the learned potential PET-MAD (96 atoms): 996 s on 16 vCPUs (AMD EPYC).", "r²SCAN+rVV10 single point on a slab in our DFT code, with a search for lower electronic states, 2 runs (92 to 96 atoms): 128 to 704 s each on 16 vCPUs (AMD EPYC, Intel Xeon).", "optB88-vdW single point on a slab in our DFT code, with a search for lower electronic states, 2 runs (92 to 96 atoms): 50 to 87 s each on 16 vCPUs (AMD EPYC).", "RPBE single point on a slab in our DFT code, with a search for lower electronic states, 2 runs (92 to 96 atoms): 63 to 96 s each on 16 vCPUs (AMD EPYC, Intel Xeon).", "rev-vdW-DF2 force constants of an adsorbate by finite differences in our DFT code (96 atoms): 957 s on 16 vCPUs (Intel Xeon)."]}